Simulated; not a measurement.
{"formula": "SrLa2O4", "space_group": "Fd-3m", "property": "electric field gradients and quadrupole couplings", "method": {"name": "r²SCAN", "program": "dft", "known_error": "In our tests on 74 crystals, 83 quadrupole couplings of various elements lay typically 10% from the measured ones, and within 25% four times in five, though small ones can be far off."}, "notes": ["The gradients are for atoms at rest. Vzz is the tensor's principal value of largest size. A coupling is the size of eQVzz/h, for the isotope's tabulated quadrupole moment Q (Stone, IAEA, INDC(NDS)-0833, 2021).", "The remaining notes are on the crystal's structure and ground state.", "The gap in r²SCAN is typically 20 to 30% too narrow, by our tests."], "caution": "The crystal's structure or ground state is in some doubt; see the notes after the results.", "structure": {"origin_choice": 2, "cell": {"a": 10.321}, "sites": [["Sr", "8a", 0.125, 0.125, 0.125], ["La", "16d", 0.5, 0.5, 0.5], ["O", "32e", 0.264, 0.264, 0.264]], "relaxed_in": "r²SCAN", "starting_structure": "a calculated one from the Materials Project"}, "values": {"sites": {"Sr": {"Vzz_1e21_V_per_m2": 0.0}, "La": {"Vzz_1e21_V_per_m2": -11.7, "asymmetry": 0.0, "Vzz_axis": "along ⟨111⟩", "isotope": "139La", "quadrupole_coupling_size_MHz": 58.2, "highest_NQR_line_MHz": 12.5}, "O": {"Vzz_1e21_V_per_m2": 0.28, "asymmetry": 0.0, "isotope": "17O", "quadrupole_coupling_size_MHz": 0.175, "highest_NQR_line_MHz": 0.052}}}, "ground_state": {"method": "r²SCAN", "program": "dft", "energy_above_hull_meV_per_atom": 72, "magnetic_order": "none"}, "notes_on_the_results": {"notes": ["Among the atoms of La, Vzz lies along 4 different directions.", "The remaining notes are on the crystal's structure and ground state.", "Another structure of this formula, one from the Materials Project in space group Pnma, lies 30 meV per atom below the crystal."]}, "run_times": {"this_property": ["r²SCAN single point with electric field gradients (14 atoms, 5×5×5 k-mesh): 6 s on 4 vCPUs (AMD EPYC)."]}}